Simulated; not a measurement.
{"formula": "LiMgBr3", "space_group": "C2/m", "property": "orbital make-up of the electronic states", "method": {"name": "r²SCAN+rVV10, with Löwdin's projections of the states", "program": "our DFT code", "known_error": "In our tests on 61 crystals, our DFT code and VASP agreed within 0.05 eV on a centre and 1 point on a share nine times in ten, but another choice of orbitals often changes a share by 10 to 60% of itself, and typically moves a centre by 0.1 eV, or by 0.3 for an early metal's d and 0.7 for a metal's p."}, "notes": ["Our DFT code projects the states on free atoms' orbitals, made orthogonal by Löwdin's method, and our own script averages over energy, so counts and shares are approximate.", "A shell's centre is the mean energy of the middle 80% of its filled states, over all its element's atoms, and its marks are the means around their 10% and 90% points. Its count includes its share of the bonds, so a formally empty shell has one too.", "Energies are from the valence-band top, and states are counted down to −17 eV. A shell may have gaps between its marks, so its centre is a mean and needn't be a level. Weight in a distant band can pull a mark far out, and the centre too.", "The shares of the highest filled and the lowest empty state are means over any states that are degenerate with them. Those within 0.3 eV can differ, since a flatter band nearby can outweigh that state.", "These states are calculated without spin–orbit coupling, which would split Br 4p.", "The remaining notes are on the crystal's structure and ground state.", "The gap of a halide in r²SCAN+rVV10 is typically 25 to 35% too narrow, by our tests."], "caution": "Some of these results are doubtful; see the notes after them.", "structure": {"cell": {"a": 6.655, "b": 11.585, "c": 6.669, "beta": 109.71}, "sites": [["Li", "4g", 0, 0.1657, 0], ["Mg", "4h", 0, 0.3347, 0.5], ["Br", "4i", 0.2609, 0, 0.2558], ["Br", "8j", 0.2475, 0.3236, 0.2546]], "relaxed_in": "r²SCAN+rVV10", "starting_structure": "a calculated one from the Alexandria database"}, "values": {"filled_shells": {"Br 4p": {"electrons_per_atom": 5.7, "centre_eV": -1.46, "lower_mark_eV": -3.1, "upper_mark_eV": -0.3}}, "shares_within_0.3_eV_of_the_valence_band_top_percent": {"Br 4p": 99, "the rest": 1}, "shares_within_0.3_eV_of_the_conduction_band_bottom_percent": {"Br 4p": 7, "the rest": 93}, "shares_of_the_highest_filled_state_percent": {"Br 4p": 100}, "shares_of_the_lowest_empty_state_percent": {"Br 4p": 4, "the rest": 96}}, "ground_state": {"method": "r²SCAN+rVV10", "program": "our DFT code", "energy_above_hull_meV_per_atom": 30, "magnetic_order": "none"}, "notes_on_the_results": {"notes": ["The rest of the states lies in shells that aren't named, such as most elements' outer s, or in no orbital, as between the atoms. At the conduction-band bottom it is so large that the named shells are a poor description. Most metals' empty p shells aren't projected on, so their neighbours' counts and shares take in part of that weight."]}, "run_times": {"this_property": ["Our DFT code, r²SCAN+rVV10 single point with density of states (10 atoms, 100 k-points, 900-point k-mesh for the density of states): 24 s on 16 vCPUs (Intel Xeon)."]}}